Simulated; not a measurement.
{"formula": "PuSeI", "space_group": "Pmmn", "property": "relaxed structure and formation energy", "method": {"name": "r²SCAN+rVV10", "program": "dft", "known_error": "On compounds of Pa to Cm in our tests, with or without rVV10, it missed over 50 measured formation enthalpies by 0.07 to 0.08 eV per atom and 147 volumes by 2.2% on average."}, "notes": ["A learned potential took the relaxation's first steps, and DFT finished it. No distortion of lower symmetry was looked for, except any that an order of spins or orbitals brings, so the crystal may be unstable against one.", "The values with spin–orbit coupling rest on a further run, with no atom moved and the spins started along c. All the others leave it out. With Pa to Cm we haven't tested the coupling's effect on the formation energy against measurement, and it can differ much between functionals and between programs.", "The hull is built from a list of measured and predicted phases of these elements, in the same method. Most of those were relaxed by a learned potential and then loosely by DFT, which in a few left the potential's cell as it was.", "In our tests the cohesive energies of Th to Cm missed by up to 1 eV per atom.", "The density takes Pu's mass number as 244.", "Our list of phases has no other structure of this formula, so none was compared.", "A partly filled 5f shell has several states in r²SCAN, and a calculation can end in one that is up to 0.1 eV per atom above the lowest, with another gap and another ranking of the magnetic orders.", "The moments on plutonium are the spins alone, without the orbital moment, which opposes the spin and is usually as large or larger. The real moments on plutonium, and their order, may be quite different, or they may vanish. With five 5f electrons plutonium's real moment is about 1 μB at most, and with six it is zero, so a larger spin here doesn't mean a larger real moment.", "Plutonium has no stable isotope, so this crystal is radioactive.", "Its gap is called direct or indirect in the zone of the magnetic cell, which is 4 times as large as the crystal's primitive cell and folds its bands. r²SCAN puts the filled 5f levels of plutonium too high and the empty ones too low, so the real gap may be much wider than r²SCAN's.", "With spin–orbit coupling a gap in r²SCAN+rVV10 is usually too narrow, so it needn't be nearer the real one than the gap without.", "r²SCAN+rVV10 can choose the wrong magnetic order, or give one to a crystal that really has none."], "caution": "Some of these results are doubtful; see the notes after them.", "values": {"formation_energy_eV_per_atom": -1.659, "energy_above_hull_meV_per_atom": 41, "cohesive_energy_eV_per_atom": 4.28, "band_gap_eV": 0.67, "gap_is_direct": false, "least_direct_gap_eV": 0.68, "density_g_per_cm3": 6.72, "volume_Å3_per_atom": 37.09, "magnetic_order": "antiferromagnetic", "kind_of_order_is_decided_in_this_method": true, "net_moment_μB_per_formula_unit": 0.0, "formation_energy_with_spin_orbit_eV_per_atom": -1.62, "band_gap_with_spin_orbit_eV": 0.49, "dimensions_of_bonding": 2, "is_polar": false, "nearest_neighbours_Å": {"Pu–Se": 2.89, "Pu–I": 3.1}, "neighbours": {"Pu": "4 Se (2 at 2.89 and 2 at 2.93 Å) and 2 I at 3.10 Å [PuSe₄I₂ octahedron, angles 84 to 98°]", "Se": "4 Pu (2 at 2.89 and 2 at 2.93 Å)", "I": "2 Pu at 3.10 Å (91° apart)"}, "lowest_mixture_of_other_formulas": [{"formula": "Pu2Se3", "space_group": "Pnma", "share_of_atoms": 0.556, "formation_energy_eV_per_atom": -1.929, "structure_is_from": "the Materials Project"}, {"formula": "PuI3", "space_group": "Cmcm", "share_of_atoms": 0.444, "formation_energy_eV_per_atom": -1.414, "structure_is_from": "the Materials Project"}], "energy_above_that_mixture_meV_per_atom": 41}, "structure": {"origin_choice": 2, "cell": {"a": 4.438, "b": 5.724, "c": 8.76}, "sites": [["Pu", "2a", 0.25, 0.25, 0.1337], ["Se", "2b", 0.25, 0.75, 0.085], ["I", "2b", 0.25, 0.75, 0.6187]], "relaxed_in": "r²SCAN+rVV10", "before_relaxation": {"source": "a calculated one, made by putting other elements into a structure from the Materials Project or the Crystallography Open Database and relaxing it with the learned potential PET-OMat", "space_group": "Pmmn", "origin_choice": 2, "cell": {"a": 4.332, "b": 5.668, "c": 9.878}, "sites": [["Pu", "2a", 0.25, 0.25, 0.1202], ["Se", "2b", 0.25, 0.75, 0.0744], ["I", "2b", 0.25, 0.75, 0.6563]]}}, "notes_on_the_results": {"notes": ["Through its 4 Se and 2 I, Pu shares edges with 6 Pu, and corners with 2 Pu (Pu–Se–Pu 163°).", "The strongest bonds, judged by their lengths, form layers, and the shortest contact between those is I–I at 4.18 Å.", "The formation energy is relative to distorted δ-Pu (not its usual form, antiferromagnetic in r²SCAN+rVV10, unlike the real metal), trigonal Se and solid I₂.", "In its magnetic order, a distortion shifts atoms by up to 0.01 Å, which is averaged out in the structure that is given.", "Spin–orbit coupling changes the gap by at most a third, and on average narrows the direct gaps by under a third of the least one, so the bands are taken not to be inverted by it. Its band edges weren't searched for again with spin–orbit coupling, so its gap with that may be too wide."]}, "run_times": {"relaxation_and_ground_state": ["r²SCAN+rVV10 single point, 15 runs (spin-polarised): from 39 s (6 atoms, 48 k-points, light settings) to 3.7 min (12 atoms, 24 k-points, light settings) on 4 vCPUs (Intel Xeon), summing to 23 min.", "r²SCAN+rVV10 single point, 6 runs (spin-polarised): from 19 s (12 atoms, 70 k-points, light settings) to 5.4 min (24 atoms, 12 k-points, light settings) on 16 vCPUs, summing to 9.6 min.", "r²SCAN+rVV10 relaxation, 9 runs (spin-polarised): from 36 s (6 atoms, 80 k-points, 2 steps) to 19 min (24 atoms, 24 k-points, 9 steps) on 16 vCPUs, summing to 51 min.", "r²SCAN+rVV10 relaxation (24 atoms, 64 k-points, spin-polarised, 2 steps): 27 min on 32 vCPUs (Intel Xeon).", "r²SCAN+rVV10 relaxation, with its SCF unconverged (24 atoms, 64 k-points, spin-polarised): 13 min on 16 vCPUs (Intel Xeon).", "r²SCAN+rVV10 single point with band energies, 2 runs (24 atoms, 64 k-points, spin-polarised): 14 min (bands at 76 k-points) and 16 min (bands at 30 k-points) on 32 vCPUs (Intel Xeon).", "r²SCAN+rVV10 single point with band energies (24 atoms, 12 k-points, bands at 10 k-points, spin-polarised): 11 min on 16 vCPUs (Intel Xeon).", "r²SCAN+rVV10+SOC single point with band energies, with its SCF unconverged (24 atoms, 12 k-points, bands at 10 k-points): 1.8 h on 16 vCPUs (Intel Xeon).", "r²SCAN+rVV10+SOC single point with band energies (24 atoms, 12 k-points, bands at 10 k-points): 60 min on 32 vCPUs (Intel Xeon).", "Together these used 116 vCPU-hours."]}}